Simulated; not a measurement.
{"material": "amorphous Hf₀.₇Si₀.₃O₂ on 4H-SiC", "family": "amorphous insulators on GaN and silicon carbide", "design": {"channel": "4H-SiC", "host": "Hf", "guest": "Si", "share": 0.3, "nitrogen": 0}, "what": "one periodic stack of amorphous Hf₀.₇Si₀.₃O₂ and 4H-SiC(0001), with two interfaces", "formula": "Hf23C120H24O78Si130", "method": "Quenched from the melt with the learned potential PET-MAD, and partly relaxed in r²SCAN with the channel's inner planes held. The barriers use this stack's line-up, HSE06 edges for the channel, and dielectric-dependent PBE0 edges for the vibrating glass. The channel is two mirrored halves, whose backs are capped with hydrogen and face each other across a gap.", "check_against_measurements": {"summary": "Barriers for holes were compared with 18 photoemission values from three groups, mostly of simple oxides on GaN. A change of insulator within one group's values was 0.63 eV off, against 1.03 eV for predicting no change, but among the metal oxides alone it was hardly better than predicting no change. Barriers for electrons failed the same check (1.6 eV off, no better than no change), and oxynitrides, the interface's own dipole and the other properties are unchecked.", "properties": {"barrier for holes": {"bar": "missed, with an error in a change of 0.63 eV, where 0.5 was allowed and predicting no change gives 1.03", "least_change_taken_as_resolved": "0.65 eV"}}, "failed": {"barrier for electrons": "an error in a change of 1.63 eV, against a bar of 0.50 and 1.60 for predicting no change"}}, "known_limit": "Against 12 measured cases on GaN and SiC, ten of this method's conduction edges were within about 0.8 eV, as often high as low. MgO's was about 3 eV too low, and that of an oxide of Al and Ti 1.5 eV too high. So a change in the barrier for electrons between insulators was no better than predicting none.", "caveats": ["By our own rule, a cell is partly crystallised if its cations' strongest Bragg peak is over half a perfect crystal's. Glassy ones have 0.15 to 0.4 of it, and some lie between.", "The hybrid's gaps of these glasses can miss those of real films by about 2 eV either way. Silica's is 9.9 eV against a measured 8.9 (Afanas'ev and Stesmans, 2000), and MgO's barriers on GaN are 2.3 eV for holes and 0.1 for electrons, against a measured 1.2 and 2.8 (Supardan and colleagues, 2019)."], "against_photoemission": "This very pair wasn't compared. In the check's HfO₂ on 4H-SiC, the insulator's conduction edge over the channel's valence edge is 0.23 eV above one group's measured value, and the barrier for holes is 0.57 eV above one group's measured value. This design may miss by another amount.", "quench_ps": 13.8, "partly_crystallised": false, "strongest_bragg_peak_of_the_cations": 0.347, "barriers_ev": {"electrons": 1.592, "holes": 2.172}, "r2scan_gap_at_one_k_point_ev": 2.966, "largest_force_left_ev_angstrom": 0.541, "structure_from_learned_potential": {"lattice_angstrom": [[9.228, 5.328, 0.0], [-9.228, 5.328, 0.0], [0.0, 0.0, 46.177]], "sites_fractional": [["Si", 0.9924, 0.505, 0.595], ["Si", 0.1523, 0.8295, 0.5953], ["Si", 0.9967, 0.0046, 0.5932], ["Si", 0.1656, 0.3385, 0.5937], ["Si", 0.3292, 0.6719, 0.594], ["Si", 0.3311, 0.1698, 0.593], ["Si", 0.4978, 0.5053, 0.5949], ["Si", 0.664, 0.8394, 0.5939], ["Si", 0.4959, 0.0046, 0.5924], ["Si", 0.6625, 0.3367, 0.5915], ["Si", 0.8301, 0.6736, 0.5917], ["Si", 0.8287, 0.1707, 0.5929], ["C", 0.1612, 0.6683, 0.5807], ["C", 0.3252, 0.9981, 0.5808], ["C", 0.1651, 0.1704, 0.5803], ["C", 0.3327, 0.506, 0.5804], ["C", 0.4974, 0.8381, 0.5804], ["C", 0.496, 0.3384, 0.5796], ["C", 0.6621, 0.6714, 0.5804], ["C", 0.8298, 0.0034, 0.5795], ["C", 0.6623, 0.1692, 0.5789], ["C", 0.8289, 0.504, 0.5795], ["C", 0.9963, 0.8383, 0.579], ["C", 0.9971, 0.3389, 0.5811], ["Si", 0.1655, 0.6667, 0.5395], ["Si", 0.3312, 0.9989, 0.5393], ["Si", 0.1665, 0.1672, 0.5391], ["Si", 0.3334, 0.501, 0.5393], ["Si", 0.4998, 0.8343, 0.539], ["Si", 0.4991, 0.3346, 0.5388], ["Si", 0.6656, 0.6674, 0.5391], ["Si", 0.8326, 0.0002, 0.5389], ["Si", 0.6659, 0.1667, 0.5384], ["Si", 0.8329, 0.5006, 0.5387], ["Si", 0.9999, 0.8344, 0.5387], ["Si", 0.9998, 0.3349, 0.5395], ["C", 0.1667, 0.5, 0.5254], ["C", 0.3333, 0.8333, 0.5254], ["C", 0.1667, 1.0, 0.5254], ["C", 0.3333, 0.3333, 0.5254], ["C", 0.5, 0.6667, 0.5254], ["C", 0.5, 0.1667, 0.5254], ["C", 0.6667, 0.5, 0.5254], ["C", 0.8333, 0.8333, 0.5254], ["C", 0.6667, 1.0, 0.5254], ["C", 0.8333, 0.3333, 0.5254], ["C", 0.0, 0.6667, 0.5254], ["C", 0.0, 0.1667, 0.5254], ["Si", 0.1667, 0.5, 0.4844], ["Si", 0.3333, 0.8333, 0.4844], ["Si", 0.1667, 1.0, 0.4844], ["Si", 0.3333, 0.3333, 0.4844], ["Si", 0.5, 0.6667, 0.4844], ["Si", 0.5, 0.1667, 0.4844], ["Si", 0.6667, 0.5, 0.4844], ["Si", 0.8333, 0.8333, 0.4844], ["Si", 0.6667, 1.0, 0.4844], ["Si", 0.8333, 0.3333, 0.4844], ["Si", 0.0, 0.6667, 0.4844], ["Si", 0.0, 0.1667, 0.4844], ["C", 0.1667, 0.6667, 0.4708], ["C", 0.3333, 0.0, 0.4708], ["C", 0.1667, 0.1667, 0.4708], ["C", 0.3333, 0.5, 0.4708], ["C", 0.5, 0.8333, 0.4708], ["C", 0.5, 0.3333, 0.4708], ["C", 0.6667, 0.6667, 0.4708], ["C", 0.8333, 0.0, 0.4708], ["C", 0.6667, 0.1667, 0.4708], ["C", 0.8333, 0.5, 0.4708], ["C", 0.0, 0.8333, 0.4708], ["C", 0.0, 0.3333, 0.4708], ["Si", 0.1667, 0.6667, 0.4299], ["Si", 0.3333, 0.0, 0.4299], ["Si", 0.1667, 0.1667, 0.4299], ["Si", 0.3333, 0.5, 0.4299], ["Si", 0.5, 0.8333, 0.4299], ["Si", 0.5, 0.3333, 0.4299], ["Si", 0.6667, 0.6667, 0.4299], ["Si", 0.8333, 0.0, 0.4299], ["Si", 0.6667, 0.1667, 0.4299], ["Si", 0.8333, 0.5, 0.4299], ["Si", 0.0, 0.8333, 0.4299], ["Si", 0.0, 0.3333, 0.4299], ["C", 1.0, 0.5, 0.4164], ["C", 0.1667, 0.8333, 0.4164], ["C", 0.0, 0.0, 0.4164], ["C", 0.1667, 0.3333, 0.4164], ["C", 0.3333, 0.6667, 0.4164], ["C", 0.3333, 0.1667, 0.4164], ["C", 0.5, 0.5, 0.4164], ["C", 0.6667, 0.8333, 0.4164], ["C", 0.5, 1.0, 0.4164], ["C", 0.6667, 0.3333, 0.4164], ["C", 0.8333, 0.6667, 0.4164], ["C", 0.8333, 0.1667, 0.4164], ["Si", 1.0, 0.5, 0.3754], ["Si", 0.1667, 0.8333, 0.3754], ["Si", 0.0, 0.0, 0.3754], ["Si", 0.1667, 0.3333, 0.3754], ["Si", 0.3333, 0.6667, 0.3754], ["Si", 0.3333, 0.1667, 0.3754], ["Si", 0.5, 0.5, 0.3754], ["Si", 0.6667, 0.8333, 0.3754], ["Si", 0.5, 1.0, 0.3754], ["Si", 0.6667, 0.3333, 0.3754], ["Si", 0.8333, 0.6667, 0.3754], ["Si", 0.8333, 0.1667, 0.3754], ["C", 0.1667, 0.6667, 0.3617], ["C", 0.3333, 0.0, 0.3617], ["C", 0.1667, 0.1667, 0.3617], ["C", 0.3333, 0.5, 0.3617], ["C", 0.5, 0.8333, 0.3617], ["C", 0.5, 0.3333, 0.3617], ["C", 0.6667, 0.6667, 0.3617], ["C", 0.8333, 0.0, 0.3617], ["C", 0.6667, 0.1667, 0.3617], ["C", 0.8333, 0.5, 0.3617], ["C", 0.0, 0.8333, 0.3617], ["C", 0.0, 0.3333, 0.3617], ["H", 0.1667, 0.6667, 0.3385], ["H", 0.3333, 0.0, 0.3385], ["H", 0.1667, 0.1667, 0.3385], ["H", 0.3333, 0.5, 0.3385], ["H", 0.5, 0.8333, 0.3385], ["H", 0.5, 0.3333, 0.3385], ["H", 0.6667, 0.6667, 0.3385], ["H", 0.8333, 0.0, 0.3385], ["H", 0.6667, 0.1667, 0.3385], ["H", 0.8333, 0.5, 0.3385], ["H", 0.0, 0.8333, 0.3385], ["H", 0.0, 0.3333, 0.3385], ["Si", 0.0008, 0.5034, 0.9993], ["Si", 0.1655, 0.8319, 0.9995], ["Si", 0.0014, 0.0002, 0.0003], ["Si", 0.1677, 0.3327, 0.9995], ["Si", 0.3388, 0.6716, 0.9984], ["Si", 0.3329, 0.1683, 0.0011], ["Si", 0.4996, 0.5038, 0.0007], ["Si", 0.6693, 0.8403, 0.9998], ["Si", 0.5034, 0.9999, 0.0012], ["Si", 0.6672, 0.3286, 0.0012], ["Si", 0.8264, 0.6628, 0.9991], ["Si", 0.8366, 0.171, 0.0005], ["C", 0.1695, 0.668, 0.0125], ["C", 0.3338, 0.0004, 0.0133], ["C", 0.1667, 0.1662, 0.0142], ["C", 0.3327, 0.5018, 0.013], ["C", 0.5022, 0.8343, 0.0141], ["C", 0.501, 0.3352, 0.0132], ["C", 0.6669, 0.6708, 0.0133], ["C", 0.8362, 0.003, 0.0138], ["C", 0.6683, 0.1649, 0.0147], ["C", 0.8323, 0.5006, 0.0136], ["C", 0.9969, 0.8296, 0.0123], ["C", 0.0026, 0.3372, 0.0131], ["Si", 0.1674, 0.6668, 0.054], ["Si", 0.3332, 0.9998, 0.0545], ["Si", 0.1664, 0.1665, 0.0547], ["Si", 0.3329, 0.5006, 0.0542], ["Si", 0.5003, 0.8332, 0.0547], ["Si", 0.5001, 0.3337, 0.0545], ["Si", 0.667, 0.6677, 0.0545], ["Si", 0.8337, 0.0005, 0.0546], ["Si", 0.6671, 0.1661, 0.0551], ["Si", 0.8333, 0.5005, 0.0544], ["Si", 0.9991, 0.8322, 0.0541], ["Si", 0.0006, 0.3342, 0.0542], ["C", 0.1667, 0.5, 0.068], ["C", 0.3333, 0.8333, 0.068], ["C", 0.1667, 1.0, 0.068], ["C", 0.3333, 0.3333, 0.068], ["C", 0.5, 0.6667, 0.068], ["C", 0.5, 0.1667, 0.068], ["C", 0.6667, 0.5, 0.068], ["C", 0.8333, 0.8333, 0.068], ["C", 0.6667, 1.0, 0.068], ["C", 0.8333, 0.3333, 0.068], ["C", 0.0, 0.6667, 0.068], ["C", 0.0, 0.1667, 0.068], ["Si", 0.1667, 0.5, 0.1091], ["Si", 0.3333, 0.8333, 0.1091], ["Si", 0.1667, 1.0, 0.1091], ["Si", 0.3333, 0.3333, 0.1091], ["Si", 0.5, 0.6667, 0.1091], ["Si", 0.5, 0.1667, 0.1091], ["Si", 0.6667, 0.5, 0.1091], ["Si", 0.8333, 0.8333, 0.1091], ["Si", 0.6667, 1.0, 0.1091], ["Si", 0.8333, 0.3333, 0.1091], ["Si", 0.0, 0.6667, 0.1091], ["Si", 0.0, 0.1667, 0.1091], ["C", 0.1667, 0.6667, 0.1227], ["C", 0.3333, 0.0, 0.1227], ["C", 0.1667, 0.1667, 0.1227], ["C", 0.3333, 0.5, 0.1227], ["C", 0.5, 0.8333, 0.1227], ["C", 0.5, 0.3333, 0.1227], ["C", 0.6667, 0.6667, 0.1227], ["C", 0.8333, 0.0, 0.1227], ["C", 0.6667, 0.1667, 0.1227], ["C", 0.8333, 0.5, 0.1227], ["C", 0.0, 0.8333, 0.1227], ["C", 0.0, 0.3333, 0.1227], ["Si", 0.1667, 0.6667, 0.1636], ["Si", 0.3333, 0.0, 0.1636], ["Si", 0.1667, 0.1667, 0.1636], ["Si", 0.3333, 0.5, 0.1636], ["Si", 0.5, 0.8333, 0.1636], ["Si", 0.5, 0.3333, 0.1636], ["Si", 0.6667, 0.6667, 0.1636], ["Si", 0.8333, 0.0, 0.1636], ["Si", 0.6667, 0.1667, 0.1636], ["Si", 0.8333, 0.5, 0.1636], ["Si", 0.0, 0.8333, 0.1636], ["Si", 0.0, 0.3333, 0.1636], ["C", 1.0, 0.5, 0.1771], ["C", 0.1667, 0.8333, 0.1771], ["C", 0.0, 0.0, 0.1771], ["C", 0.1667, 0.3333, 0.1771], ["C", 0.3333, 0.6667, 0.1771], ["C", 0.3333, 0.1667, 0.1771], ["C", 0.5, 0.5, 0.1771], ["C", 0.6667, 0.8333, 0.1771], ["C", 0.5, 1.0, 0.1771], ["C", 0.6667, 0.3333, 0.1771], ["C", 0.8333, 0.6667, 0.1771], ["C", 0.8333, 0.1667, 0.1771], ["Si", 1.0, 0.5, 0.2181], ["Si", 0.1667, 0.8333, 0.2181], ["Si", 0.0, 0.0, 0.2181], ["Si", 0.1667, 0.3333, 0.2181], ["Si", 0.3333, 0.6667, 0.2181], ["Si", 0.3333, 0.1667, 0.2181], ["Si", 0.5, 0.5, 0.2181], ["Si", 0.6667, 0.8333, 0.2181], ["Si", 0.5, 1.0, 0.2181], ["Si", 0.6667, 0.3333, 0.2181], ["Si", 0.8333, 0.6667, 0.2181], ["Si", 0.8333, 0.1667, 0.2181], ["C", 0.1667, 0.6667, 0.2318], ["C", 0.3333, 0.0, 0.2318], ["C", 0.1667, 0.1667, 0.2318], ["C", 0.3333, 0.5, 0.2318], ["C", 0.5, 0.8333, 0.2318], ["C", 0.5, 0.3333, 0.2318], ["C", 0.6667, 0.6667, 0.2318], ["C", 0.8333, 0.0, 0.2318], ["C", 0.6667, 0.1667, 0.2318], ["C", 0.8333, 0.5, 0.2318], ["C", 0.0, 0.8333, 0.2318], ["C", 0.0, 0.3333, 0.2318], ["H", 0.1667, 0.6667, 0.2549], ["H", 0.3333, 0.0, 0.2549], ["H", 0.1667, 0.1667, 0.2549], ["H", 0.3333, 0.5, 0.2549], ["H", 0.5, 0.8333, 0.2549], ["H", 0.5, 0.3333, 0.2549], ["H", 0.6667, 0.6667, 0.2549], ["H", 0.8333, 0.0, 0.2549], ["H", 0.6667, 0.1667, 0.2549], ["H", 0.8333, 0.5, 0.2549], ["H", 0.0, 0.8333, 0.2549], ["H", 0.0, 0.3333, 0.2549], ["O", 0.1636, 0.525, 0.7812], ["Hf", 0.2215, 0.2257, 0.9323], ["O", 0.428, 0.9378, 0.9114], ["O", 0.8947, 0.3681, 0.7633], ["O", 0.2646, 0.1105, 0.7827], ["Hf", 0.5291, 0.9729, 0.8174], ["O", 0.285, 0.3048, 0.686], ["O", 0.1707, 0.8399, 0.9638], ["Si", 0.636, 0.582, 0.9419], ["O", 0.3108, 0.102, 0.9097], ["O", 0.1632, 0.4854, 0.6795], ["O", 0.359, 0.8879, 0.6891], ["Si", 0.9691, 0.6573, 0.6479], ["O", 0.1799, 0.3457, 0.6284], ["Hf", 0.7786, 0.9859, 0.7188], ["O", 0.0307, 0.1321, 0.9135], ["O", 0.9535, 0.139, 0.6896], ["Hf", 0.6668, 0.6498, 0.8663], ["Hf", 0.3383, 0.9944, 0.9439], ["O", 0.8243, 0.5956, 0.6724], ["O", 0.8957, 0.5799, 0.7955], ["O", 0.6455, 0.0017, 0.6823], ["O", 0.6876, 0.5775, 0.8281], ["Hf", 0.3105, 0.4592, 0.6606], ["O", 0.462, 0.6013, 0.7492], ["O", 0.481, 0.6692, 0.674], ["Si", 0.7556, 0.4834, 0.8155], ["O", 0.8778, 0.1351, 0.8655], ["O", 0.5218, 0.2002, 0.675], ["O", 0.4544, 0.7694, 0.8067], ["O", 0.9874, 0.5095, 0.9643], ["Hf", 0.5312, 0.0863, 0.7078], ["O", 0.1613, 0.632, 0.7255], ["Hf", 0.4988, 0.7969, 0.9303], ["O", 0.3299, 0.164, 0.9649], ["O", 0.6823, 0.5406, 0.7515], ["Si", 0.3077, 0.0029, 0.7668], ["O", 0.3481, 0.0311, 0.7323], ["O", 0.1988, 0.3238, 0.7468], ["O", 0.8421, 0.3775, 0.9014], ["Hf", 0.8633, 0.0372, 0.9404], ["O", 0.3378, 0.6886, 0.6292], ["Hf", 0.6777, 0.6677, 0.662], ["O", 0.4589, 0.54, 0.864], ["Si", 0.7284, 0.9966, 0.874], ["O", 0.3202, 0.3951, 0.9092], ["Si", 0.6151, 0.6297, 0.7366], ["O", 0.9408, 0.1114, 0.7452], ["Hf", 0.1599, 0.8351, 0.7141], ["O", 0.5022, 0.9958, 0.9655], ["O", 0.0807, 0.6843, 0.6776], ["O", 0.6195, 0.3328, 0.8], ["Si", 0.504, 0.1807, 0.6413], ["O", 0.7895, 0.8594, 0.6801], ["O", 0.3645, 0.694, 0.9634], ["Hf", 0.7673, 0.498, 0.7148], ["O", 0.6374, 0.4529, 0.9254], ["O", 0.6641, 0.8459, 0.6304], ["Hf", 0.4482, 0.0872, 0.8788], ["O", 0.8355, 0.6823, 0.6274], ["O", 0.6186, 0.5709, 0.7024], ["O", 0.5893, 0.0087, 0.8615], ["O", 0.9719, 0.5227, 0.63], ["O", 0.3569, 0.1709, 0.6284], ["Hf", 0.0349, 0.6058, 0.7654], ["Hf", 0.0816, 0.2399, 0.8518], ["O", 0.8203, 0.1649, 0.6279], ["O", 0.0489, 0.2441, 0.8111], ["O", 0.6743, 0.3095, 0.9666], ["O", 0.1781, 0.4373, 0.8671], ["O", 0.9071, 0.4263, 0.7027], ["O", 0.5056, 0.5169, 0.6311], ["O", 0.1737, 0.3185, 0.9647], ["Hf", 0.3708, 0.5786, 0.7864], ["O", 0.722, 0.8536, 0.8607], ["Hf", 0.3773, 0.24, 0.8151], ["O", 0.4957, 0.0223, 0.6295], ["Hf", 0.1314, 0.1824, 0.7136], ["O", 0.0, 0.0016, 0.9647], ["O", 0.6557, 0.0592, 0.7384], ["Hf", 0.6821, 0.2221, 0.7693], ["O", 0.505, 0.5196, 0.9653], ["O", 0.1817, 0.8328, 0.7643], ["O", 0.7161, 0.8037, 0.7376], ["O", 0.7963, 0.5805, 0.8818], ["Hf", 0.8135, 0.446, 0.9391], ["Hf", 0.0353, 0.2891, 0.7712], ["O", 0.6778, 0.8591, 0.9639], ["O", 0.844, 0.174, 0.9648], ["Hf", 0.4659, 0.8358, 0.6601], ["Si", 0.7654, 0.4167, 0.8752], ["O", 0.7024, 0.9734, 0.9095], ["O", 0.9516, 0.6715, 0.7315], ["O", 0.6317, 0.2838, 0.7297], ["O", 0.6273, 0.6921, 0.9188], ["O", 0.2403, 0.1925, 0.8474], ["O", 0.4608, 0.0393, 0.7814], ["O", 0.4028, 0.0584, 0.8366], ["O", 0.5928, 0.2884, 0.8761], ["O", 0.9893, 0.0101, 0.6284], ["Si", 0.0729, 0.542, 0.6966], ["Si", 0.3278, 0.5117, 0.8856], ["O", 0.3666, 0.662, 0.9013], ["O", 0.7937, 0.6381, 0.9623], ["O", 0.6451, 0.3165, 0.6267], ["O", 0.7135, 0.1072, 0.8], ["O", 0.1105, 0.8029, 0.63], ["Hf", 0.8553, 0.0359, 0.6533], ["O", 0.379, 0.4177, 0.8046], ["O", 0.1021, 0.9822, 0.7104], ["O", 0.8134, 0.4192, 0.8417]]}, "structure_after_r2scan": {"lattice_angstrom": [[9.228, 5.328, 0.0], [-9.228, 5.328, 0.0], [0.0, 0.0, 46.177]], "sites_fractional": [["Si", 0.9949, 0.4988, 0.5945], ["Si", 0.1541, 0.8241, 0.5956], ["Si", 0.9975, 0.9989, 0.5932], ["Si", 0.1682, 0.3325, 0.5938], ["Si", 0.3305, 0.6664, 0.5936], ["Si", 0.3328, 0.1645, 0.5935], ["Si", 0.4998, 0.4991, 0.5945], ["Si", 0.6651, 0.8343, 0.5937], ["Si", 0.4971, 0.999, 0.5925], ["Si", 0.6635, 0.3308, 0.5921], ["Si", 0.8315, 0.667, 0.5923], ["Si", 0.831, 0.1657, 0.5935], ["C", 0.1628, 0.664, 0.5806], ["C", 0.3263, 0.9934, 0.581], ["C", 0.1663, 0.1648, 0.5803], ["C", 0.334, 0.501, 0.5804], ["C", 0.4985, 0.8334, 0.5802], ["C", 0.4975, 0.333, 0.5796], ["C", 0.6643, 0.6668, 0.5806], ["C", 0.8309, 0.9991, 0.5796], ["C", 0.6644, 0.1648, 0.5792], ["C", 0.8298, 0.4985, 0.5797], ["C", 0.9973, 0.8328, 0.5795], ["C", 0.9994, 0.3338, 0.5812], ["Si", 0.1658, 0.6661, 0.5394], ["Si", 0.3311, 0.9979, 0.5394], ["Si", 0.1669, 0.1662, 0.5392], ["Si", 0.3336, 0.5002, 0.5393], ["Si", 0.5, 0.8336, 0.539], ["Si", 0.4992, 0.3336, 0.5389], ["Si", 0.6661, 0.6667, 0.5392], ["Si", 0.8327, 0.9995, 0.5389], ["Si", 0.6664, 0.1661, 0.5387], ["Si", 0.8327, 0.4995, 0.5389], ["Si", 1.0, 0.8335, 0.5389], ["Si", 0.0001, 0.3338, 0.5396], ["C", 0.1667, 0.5, 0.5254], ["C", 0.3333, 0.8333, 0.5254], ["C", 0.1667, 1.0, 0.5254], ["C", 0.3333, 0.3333, 0.5254], ["C", 0.5, 0.6667, 0.5254], ["C", 0.5, 0.1667, 0.5254], ["C", 0.6667, 0.5, 0.5254], ["C", 0.8333, 0.8333, 0.5254], ["C", 0.6667, 1.0, 0.5254], ["C", 0.8333, 0.3333, 0.5254], ["C", 0.0, 0.6667, 0.5254], ["C", 0.0, 0.1667, 0.5254], ["Si", 0.1667, 0.5, 0.4844], ["Si", 0.3333, 0.8333, 0.4844], ["Si", 0.1667, 1.0, 0.4844], ["Si", 0.3333, 0.3333, 0.4844], ["Si", 0.5, 0.6667, 0.4844], ["Si", 0.5, 0.1667, 0.4844], ["Si", 0.6667, 0.5, 0.4844], ["Si", 0.8333, 0.8333, 0.4844], ["Si", 0.6667, 1.0, 0.4844], ["Si", 0.8333, 0.3333, 0.4844], ["Si", 0.0, 0.6667, 0.4844], ["Si", 0.0, 0.1667, 0.4844], ["C", 0.1667, 0.6667, 0.4708], ["C", 0.3333, 0.0, 0.4708], ["C", 0.1667, 0.1667, 0.4708], ["C", 0.3333, 0.5, 0.4708], ["C", 0.5, 0.8333, 0.4708], ["C", 0.5, 0.3333, 0.4708], ["C", 0.6667, 0.6667, 0.4708], ["C", 0.8333, 0.0, 0.4708], ["C", 0.6667, 0.1667, 0.4708], ["C", 0.8333, 0.5, 0.4708], ["C", 0.0, 0.8333, 0.4708], ["C", 0.0, 0.3333, 0.4708], ["Si", 0.1667, 0.6667, 0.4299], ["Si", 0.3333, 0.0, 0.4299], ["Si", 0.1667, 0.1667, 0.4299], ["Si", 0.3333, 0.5, 0.4299], ["Si", 0.5, 0.8333, 0.4299], ["Si", 0.5, 0.3333, 0.4299], ["Si", 0.6667, 0.6667, 0.4299], ["Si", 0.8333, 0.0, 0.4299], ["Si", 0.6667, 0.1667, 0.4299], ["Si", 0.8333, 0.5, 0.4299], ["Si", 0.0, 0.8333, 0.4299], ["Si", 0.0, 0.3333, 0.4299], ["C", 1.0, 0.5, 0.4164], ["C", 0.1667, 0.8333, 0.4164], ["C", 0.0, 0.0, 0.4164], ["C", 0.1667, 0.3333, 0.4164], ["C", 0.3333, 0.6667, 0.4164], ["C", 0.3333, 0.1667, 0.4164], ["C", 0.5, 0.5, 0.4164], ["C", 0.6667, 0.8333, 0.4164], ["C", 0.5, 1.0, 0.4164], ["C", 0.6667, 0.3333, 0.4164], ["C", 0.8333, 0.6667, 0.4164], ["C", 0.8333, 0.1667, 0.4164], ["Si", 1.0, 0.5, 0.3754], ["Si", 0.1667, 0.8333, 0.3754], ["Si", 0.0, 0.0, 0.3754], ["Si", 0.1667, 0.3333, 0.3754], ["Si", 0.3333, 0.6667, 0.3754], ["Si", 0.3333, 0.1667, 0.3754], ["Si", 0.5, 0.5, 0.3754], ["Si", 0.6667, 0.8333, 0.3754], ["Si", 0.5, 1.0, 0.3754], ["Si", 0.6667, 0.3333, 0.3754], ["Si", 0.8333, 0.6667, 0.3754], ["Si", 0.8333, 0.1667, 0.3754], ["C", 0.1667, 0.6667, 0.3617], ["C", 0.3333, 0.0, 0.3617], ["C", 0.1667, 0.1667, 0.3617], ["C", 0.3333, 0.5, 0.3617], ["C", 0.5, 0.8333, 0.3617], ["C", 0.5, 0.3333, 0.3617], ["C", 0.6667, 0.6667, 0.3617], ["C", 0.8333, 0.0, 0.3617], ["C", 0.6667, 0.1667, 0.3617], ["C", 0.8333, 0.5, 0.3617], ["C", 0.0, 0.8333, 0.3617], ["C", 0.0, 0.3333, 0.3617], ["H", 0.1667, 0.6667, 0.3385], ["H", 0.3333, 0.0, 0.3385], ["H", 0.1667, 0.1667, 0.3385], ["H", 0.3333, 0.5, 0.3385], ["H", 0.5, 0.8333, 0.3385], ["H", 0.5, 0.3333, 0.3385], ["H", 0.6667, 0.6667, 0.3385], ["H", 0.8333, 0.0, 0.3385], ["H", 0.6667, 0.1667, 0.3385], ["H", 0.8333, 0.5, 0.3385], ["H", 0.0, 0.8333, 0.3385], ["H", 0.0, 0.3333, 0.3385], ["Si", 0.9999, 0.5031, 0.9986], ["Si", 0.1655, 0.8322, 0.9995], ["Si", 0.0015, 0.0032, 0.9999], ["Si", 0.1684, 0.3349, 0.0], ["Si", 0.3414, 0.6726, 0.9973], ["Si", 0.3335, 0.1669, 0.0017], ["Si", 0.5004, 0.5007, 0.0014], ["Si", 0.6702, 0.843, 0.9991], ["Si", 0.5036, 0.0024, 0.001], ["Si", 0.6673, 0.3326, 0.0005], ["Si", 0.8278, 0.6658, 0.9997], ["Si", 0.8362, 0.1733, 0.0005], ["C", 0.1699, 0.6676, 0.0117], ["C", 0.3333, 0.9995, 0.0138], ["C", 0.1675, 0.1675, 0.0142], ["C", 0.3347, 0.5034, 0.0128], ["C", 0.5026, 0.8362, 0.0135], ["C", 0.5009, 0.3337, 0.0139], ["C", 0.6661, 0.6717, 0.0134], ["C", 0.8364, 0.0051, 0.0136], ["C", 0.6684, 0.1684, 0.0142], ["C", 0.8334, 0.5023, 0.0134], ["C", 0.9982, 0.8329, 0.0122], ["C", 0.0026, 0.3385, 0.0132], ["Si", 0.1676, 0.6664, 0.0536], ["Si", 0.3332, 0.9995, 0.0546], ["Si", 0.1665, 0.1666, 0.0547], ["Si", 0.3333, 0.5011, 0.0541], ["Si", 0.5004, 0.8334, 0.0543], ["Si", 0.5001, 0.3332, 0.0547], ["Si", 0.6666, 0.6681, 0.0544], ["Si", 0.8337, 0.0008, 0.0544], ["Si", 0.667, 0.1668, 0.0548], ["Si", 0.8334, 0.5004, 0.0543], ["Si", 0.9994, 0.8328, 0.054], ["Si", 0.0005, 0.3345, 0.0542], ["C", 0.1667, 0.5, 0.068], ["C", 0.3333, 0.8333, 0.068], ["C", 0.1667, 1.0, 0.068], ["C", 0.3333, 0.3333, 0.068], ["C", 0.5, 0.6667, 0.068], ["C", 0.5, 0.1667, 0.068], ["C", 0.6667, 0.5, 0.068], ["C", 0.8333, 0.8333, 0.068], ["C", 0.6667, 1.0, 0.068], ["C", 0.8333, 0.3333, 0.068], ["C", 0.0, 0.6667, 0.068], ["C", 0.0, 0.1667, 0.068], ["Si", 0.1667, 0.5, 0.1091], ["Si", 0.3333, 0.8333, 0.1091], ["Si", 0.1667, 1.0, 0.1091], ["Si", 0.3333, 0.3333, 0.1091], ["Si", 0.5, 0.6667, 0.1091], ["Si", 0.5, 0.1667, 0.1091], ["Si", 0.6667, 0.5, 0.1091], ["Si", 0.8333, 0.8333, 0.1091], ["Si", 0.6667, 1.0, 0.1091], ["Si", 0.8333, 0.3333, 0.1091], ["Si", 0.0, 0.6667, 0.1091], ["Si", 0.0, 0.1667, 0.1091], ["C", 0.1667, 0.6667, 0.1227], ["C", 0.3333, 0.0, 0.1227], ["C", 0.1667, 0.1667, 0.1227], ["C", 0.3333, 0.5, 0.1227], ["C", 0.5, 0.8333, 0.1227], ["C", 0.5, 0.3333, 0.1227], ["C", 0.6667, 0.6667, 0.1227], ["C", 0.8333, 0.0, 0.1227], ["C", 0.6667, 0.1667, 0.1227], ["C", 0.8333, 0.5, 0.1227], ["C", 0.0, 0.8333, 0.1227], ["C", 0.0, 0.3333, 0.1227], ["Si", 0.1667, 0.6667, 0.1636], ["Si", 0.3333, 0.0, 0.1636], ["Si", 0.1667, 0.1667, 0.1636], ["Si", 0.3333, 0.5, 0.1636], ["Si", 0.5, 0.8333, 0.1636], ["Si", 0.5, 0.3333, 0.1636], ["Si", 0.6667, 0.6667, 0.1636], ["Si", 0.8333, 0.0, 0.1636], ["Si", 0.6667, 0.1667, 0.1636], ["Si", 0.8333, 0.5, 0.1636], ["Si", 0.0, 0.8333, 0.1636], ["Si", 0.0, 0.3333, 0.1636], ["C", 1.0, 0.5, 0.1771], ["C", 0.1667, 0.8333, 0.1771], ["C", 0.0, 0.0, 0.1771], ["C", 0.1667, 0.3333, 0.1771], ["C", 0.3333, 0.6667, 0.1771], ["C", 0.3333, 0.1667, 0.1771], ["C", 0.5, 0.5, 0.1771], ["C", 0.6667, 0.8333, 0.1771], ["C", 0.5, 1.0, 0.1771], ["C", 0.6667, 0.3333, 0.1771], ["C", 0.8333, 0.6667, 0.1771], ["C", 0.8333, 0.1667, 0.1771], ["Si", 1.0, 0.5, 0.2181], ["Si", 0.1667, 0.8333, 0.2181], ["Si", 0.0, 0.0, 0.2181], ["Si", 0.1667, 0.3333, 0.2181], ["Si", 0.3333, 0.6667, 0.2181], ["Si", 0.3333, 0.1667, 0.2181], ["Si", 0.5, 0.5, 0.2181], ["Si", 0.6667, 0.8333, 0.2181], ["Si", 0.5, 1.0, 0.2181], ["Si", 0.6667, 0.3333, 0.2181], ["Si", 0.8333, 0.6667, 0.2181], ["Si", 0.8333, 0.1667, 0.2181], ["C", 0.1667, 0.6667, 0.2318], ["C", 0.3333, 0.0, 0.2318], ["C", 0.1667, 0.1667, 0.2318], ["C", 0.3333, 0.5, 0.2318], ["C", 0.5, 0.8333, 0.2318], ["C", 0.5, 0.3333, 0.2318], ["C", 0.6667, 0.6667, 0.2318], ["C", 0.8333, 0.0, 0.2318], ["C", 0.6667, 0.1667, 0.2318], ["C", 0.8333, 0.5, 0.2318], ["C", 0.0, 0.8333, 0.2318], ["C", 0.0, 0.3333, 0.2318], ["H", 0.1667, 0.6667, 0.2549], ["H", 0.3333, 0.0, 0.2549], ["H", 0.1667, 0.1667, 0.2549], ["H", 0.3333, 0.5, 0.2549], ["H", 0.5, 0.8333, 0.2549], ["H", 0.5, 0.3333, 0.2549], ["H", 0.6667, 0.6667, 0.2549], ["H", 0.8333, 0.0, 0.2549], ["H", 0.6667, 0.1667, 0.2549], ["H", 0.8333, 0.5, 0.2549], ["H", 0.0, 0.8333, 0.2549], ["H", 0.0, 0.3333, 0.2549], ["O", 0.1806, 0.4764, 0.7825], ["Hf", 0.2213, 0.2229, 0.9352], ["O", 0.424, 0.934, 0.9085], ["O", 0.9189, 0.3278, 0.7625], ["O", 0.283, 0.0678, 0.7848], ["Hf", 0.5613, 0.9336, 0.817], ["O", 0.289, 0.2707, 0.6863], ["O", 0.1703, 0.8377, 0.9638], ["Si", 0.6458, 0.5791, 0.9447], ["O", 0.2953, 0.0922, 0.9109], ["O", 0.1734, 0.4576, 0.6782], ["O", 0.3726, 0.8613, 0.6899], ["Si", 0.9819, 0.6447, 0.6485], ["O", 0.188, 0.3318, 0.6283], ["Hf", 0.7882, 0.9521, 0.7188], ["O", 0.0399, 0.1436, 0.9136], ["O", 0.964, 0.1091, 0.6908], ["Hf", 0.6965, 0.5791, 0.8782], ["Hf", 0.3368, 0.9873, 0.9434], ["O", 0.8432, 0.5866, 0.6735], ["O", 0.9233, 0.5262, 0.8001], ["O", 0.6583, 0.9843, 0.6813], ["O", 0.7262, 0.512, 0.8394], ["Hf", 0.3206, 0.4279, 0.6609], ["O", 0.464, 0.5534, 0.7492], ["O", 0.4871, 0.644, 0.674], ["Si", 0.788, 0.4269, 0.8211], ["O", 0.919, 0.0628, 0.8625], ["O", 0.5231, 0.1775, 0.6756], ["O", 0.475, 0.729, 0.8047], ["O", 0.9845, 0.5029, 0.9631], ["Hf", 0.5444, 0.0621, 0.7069], ["O", 0.1711, 0.5925, 0.7252], ["Hf", 0.5045, 0.7855, 0.9277], ["O", 0.3295, 0.1561, 0.9656], ["O", 0.6923, 0.509, 0.751], ["Si", 0.329, 0.9643, 0.7679], ["O", 0.3633, 0.999, 0.7334], ["O", 0.2092, 0.2729, 0.7487], ["O", 0.8287, 0.2731, 0.907], ["Hf", 0.8668, 0.0517, 0.9394], ["O", 0.3412, 0.681, 0.6288], ["Hf", 0.6866, 0.6454, 0.6621], ["O", 0.4968, 0.5135, 0.8682], ["Si", 0.7646, 0.9324, 0.8731], ["O", 0.3402, 0.3899, 0.9125], ["Si", 0.6179, 0.5907, 0.7359], ["O", 0.9497, 0.065, 0.7462], ["Hf", 0.179, 0.8018, 0.7157], ["O", 0.503, 0.0038, 0.9653], ["O", 0.0956, 0.6602, 0.6778], ["O", 0.6499, 0.2936, 0.802], ["Si", 0.5056, 0.1679, 0.6417], ["O", 0.7934, 0.837, 0.6793], ["O", 0.3717, 0.6936, 0.962], ["Hf", 0.7817, 0.4713, 0.7148], ["O", 0.6701, 0.4795, 0.9215], ["O", 0.6635, 0.8387, 0.6303], ["Hf", 0.4197, 0.0764, 0.8779], ["O", 0.8376, 0.6678, 0.6281], ["O", 0.6242, 0.5357, 0.7016], ["O", 0.6331, 0.9336, 0.8561], ["O", 0.9783, 0.5108, 0.6298], ["O", 0.3604, 0.1645, 0.629], ["Hf", 0.0543, 0.5603, 0.7667], ["Hf", 0.1244, 0.1954, 0.8537], ["O", 0.8268, 0.1574, 0.6285], ["O", 0.0967, 0.1995, 0.8128], ["O", 0.6715, 0.3269, 0.9652], ["O", 0.2135, 0.3999, 0.865], ["O", 0.9151, 0.397, 0.7003], ["O", 0.5108, 0.5036, 0.6307], ["O", 0.1727, 0.3245, 0.9653], ["Hf", 0.3881, 0.5326, 0.7879], ["O", 0.7736, 0.7851, 0.8709], ["Hf", 0.4203, 0.2033, 0.8137], ["O", 0.4979, 0.0128, 0.6295], ["Hf", 0.1401, 0.1412, 0.714], ["O", 0.0012, 0.0132, 0.9643], ["O", 0.665, 0.0246, 0.7373], ["Hf", 0.7054, 0.1845, 0.7683], ["O", 0.5085, 0.4967, 0.966], ["O", 0.2062, 0.7926, 0.7653], ["O", 0.7136, 0.7651, 0.7364], ["O", 0.8533, 0.503, 0.8898], ["Hf", 0.8229, 0.4162, 0.9356], ["Hf", 0.0499, 0.2376, 0.7738], ["O", 0.6822, 0.8696, 0.9634], ["O", 0.8399, 0.183, 0.9648], ["Hf", 0.4761, 0.8107, 0.6593], ["Si", 0.7875, 0.3361, 0.8782], ["O", 0.7201, 0.9474, 0.9073], ["O", 0.9648, 0.6294, 0.7343], ["O", 0.6521, 0.2554, 0.7299], ["O", 0.6185, 0.678, 0.9224], ["O", 0.2985, 0.1539, 0.8517], ["O", 0.4863, 0.0107, 0.7816], ["O", 0.4447, 0.0267, 0.8371], ["O", 0.6069, 0.2523, 0.8788], ["O", 0.9876, 0.9986, 0.6284], ["Si", 0.0823, 0.5122, 0.6954], ["Si", 0.356, 0.4939, 0.8855], ["O", 0.379, 0.6472, 0.8977], ["O", 0.7986, 0.6501, 0.9638], ["O", 0.6454, 0.3079, 0.6275], ["O", 0.7444, 0.0692, 0.7971], ["O", 0.1146, 0.7927, 0.6307], ["Hf", 0.8554, 0.0243, 0.6538], ["O", 0.4163, 0.3802, 0.8061], ["O", 0.113, 0.942, 0.7109], ["O", 0.8348, 0.3383, 0.8447]]}, "definitions": "The barrier for holes is the channel's valence edge less the insulator's, and that for electrons is the insulator's conduction edge less the channel's. By our own rule, the glass's valence edge passes over one filled level for every 20 anions, which in oxides usually puts it 0.2 to 0.7 eV under the highest, and with nitrogen can put it further. Its conduction edge passes over up to as many empty levels that are spread over fewer than ten atoms.", "run_times": ["r²SCAN and HSE06 on the channel's crystal (8 atoms): 8 s on 16 vCPUs (Intel Xeon).", "melt, quench and vibrations of the glass with PET-MAD, 6 runs (102 atoms): 1,969 to 2,621 s each on 4 vCPUs (AMD EPYC).", "r²SCAN relaxation of the glass in the DFT code, 6 runs (102 atoms): 174 to 953 s each on 16 vCPUs (AMD EPYC, Intel Xeon).", "levels of the glass in the DFT code, once with HSE06 and twice with dielectric-dependent PBE0, 6 runs (102 atoms): 341 to 704 s each on 16 vCPUs (AMD EPYC, Intel Xeon).", "melt and quench of the insulator on the channel with PET-MAD, 10 runs (279 atoms): 894 to 1,581 s each on 16 vCPUs (AMD EPYC, Intel Xeon).", "r²SCAN relaxation of the stack in the DFT code, 10 runs (375 atoms): 176 to 565 s each on 16 vCPUs (AMD EPYC, Intel Xeon)."]}